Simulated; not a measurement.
{"formula": "TlHgScBr6", "space_group": "P312", "property": "effective masses", "method": {"name": "r²SCAN+rVV10 without spin–orbit coupling or phonons, as the bare bands' conductivity masses, averaged over each edge's carriers at 300 K", "program": "The DFT code and BoltzTraP2 26.3.1", "known_error": "In our tests against HSE06 with spin–orbit coupling, r²SCAN's mean masses were 8% off for the electrons of 12 semiconductors and 13% off for the holes of nine, which were mostly too light."}, "notes": ["A carrier's mass is the harmonic mean over directions.", "The distance to the next band is the least at one k-point, among the states within 0.1 eV of the edge.", "Spin–orbit coupling on its heavy atoms can change the masses markedly.", "Coordinates of k are in the reciprocal axes of the conventional cell.", "The remaining notes are on the crystal's structure and ground state.", "The gap of a halide in r²SCAN+rVV10 is typically 25 to 35% too narrow, by our tests."], "structure": {"cell": {"a": 7.092, "c": 6.895}, "sites": [["Tl", "1a", 0, 0, 0], ["Hg", "1d", "1/3", "2/3", 0.5], ["Sc", "1f", "2/3", "1/3", 0.5], ["Br", "6l", 0.3826, 0.0165, 0.2713]], "relaxed_in": "r²SCAN+rVV10", "starting_structure": "a calculated one from the Alexandria database"}, "values": {"electron_mass_mₑ": 1.2, "electron_masses_by_direction_mₑ": {"in the ab plane": 0.87, "along c": 7.8}, "electron_density_of_states_mass_mₑ": 1.4, "effective_density_of_conduction_states_at_300_K_per_cm3": 3.9e+19, "conduction_bottom_at": "A", "distance_to_the_next_conduction_band_eV": 0.86, "hole_mass_mₑ": 1.1, "hole_masses_by_direction_mₑ": {"in the ab plane": 1.3, "along c": 0.81}, "hole_density_of_states_mass_mₑ": 1.7, "effective_density_of_valence_states_at_300_K_per_cm3": 5.7e+19, "valence_top_at": "near k = (0.33, 0.33, 0.11)", "distance_to_the_next_valence_band_eV": 0.53}, "ground_state": {"method": "r²SCAN+rVV10", "program": "dft", "energy_above_hull_meV_per_atom": 50, "magnetic_order": "none"}, "run_times": {"this_property": ["r²SCAN+rVV10 single point with band energies, 2 runs (9 atoms, 4×4×4 k-mesh): 8 s (bands at 1 k-point) and 17 s (bands at 34 k-points) on 4 vCPUs (Intel Xeon).", "r²SCAN+rVV10 single point with band energies, 4 runs (9 atoms, 4×4×4 k-mesh): from 7 s (bands at 190 k-points) to 43 s (bands at 320 k-points) on 16 vCPUs, summing to 72 s.", "BoltzTraP2, band interpolation and Boltzmann transport (9 atoms, 4 bands, 427 irreducible k-points): 6 s on 4 vCPUs (AMD EPYC).", "Together these used 21 vCPU-minutes."]}}